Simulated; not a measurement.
{"formula": "MgCr2O4", "space_group": "Fd-3m", "property": "relaxed structure and ground state", "method": {"name": "PBEsol", "program": "VASP 6.6.1", "in_general": "The crystal is relaxed with density functional theory in VASP, a plane-wave PAW code, using PBEsol, a GGA functional, with spin. DFT starts from a learned potential's guess (PET-MAD or PET-OMat) where that lies near the starting structure, and from the starting structure too where the guess goes far. A few collinear magnetic orders are tried wherever a moment survives, and the relaxation keeps the starting symmetry unless such an order lowers it. All this is at 0 K, for perfectly ordered crystals, without zero-point energy, spin–orbit coupling, a Hubbard U or long-range dispersion forces. VASP gives the energies, forces and stresses, and our own optimiser moves the atoms and the cell, with the stress corrected for the finite cutoff."}, "values": {"volume_Å3_per_atom": 10.19, "density_g_per_cm3": 4.48, "formation_energy_eV_per_atom": -2.251, "band_gap_eV": 1.65, "least_direct_gap_eV": 1.65, "magnetic_order": "antiferromagnetic", "net_spin_moment_μB_per_formula_unit": 0.0, "largest_atomic_spin_moment_μB": 2.29}, "structure": {"origin_choice": 2, "cell": {"a": 8.294}, "sites": [["Mg", "8a", 0.125, 0.125, 0.125], ["Cr", "16d", 0.5, 0.5, 0.5], ["O", "32e", 0.2613, 0.2613, 0.2613]], "relaxed_in": "PBEsol", "starting_structure": "a measured one from the Crystallography Open Database", "before_relaxation": {"space_group": "Fd-3m", "origin_choice": 2, "cell": {"a": 8.327}, "sites": [["Mg", "8a", 0.125, 0.125, 0.125], ["Cr", "16d", 0.5, 0.5, 0.5], ["O", "32e", 0.2589, 0.2589, 0.2589]]}}, "measured": ["Measured at an unlisted temperature: a = 8.329 Å (Tarantino et al., IUCrJ, 2016; COD 1543900). The relaxed volume is 1.3% smaller. In the measured cell, the relaxed fractional coordinates put every atom within 0.01 Å of its measured place.", "The calculation began from the structure of COD 1533115 (Ehrenberg et al., Powder Diffraction 17, 230, 2002)."], "notes_on_the_results": {"notes": ["Relaxed MgCr₂O₄: space group Fd-3m, 14 atoms in the primitive cell, 10.19 Å³ per atom, 4.48 g/cm³", "Neighbours: Mg has 4 O at 1.96 Å [MgO₄ tetrahedron]. Cr has 6 O at 1.98 Å [CrO₆ octahedron, angles 84 to 96°]. O has 1 Mg at 1.96 Å and 3 Cr at 1.98 Å. The shortest Cr–Cr distance is 2.93 Å, Mg–Cr 3.44 Å and Mg–Mg 3.59 Å.", "Formation energy: −2.251 eV per atom, from hcp Mg (space group P6_3/mmc), bcc Cr (space group Im-3m) and O₂ molecules.", "Magnetism: antiferromagnetic, with no net moment. Spins are opposed in 2/3 of the Cr–Cr pairs at 2.93 Å. The spins form (210) layers 0.9 Å apart, two up and two down. The moments within atomic spheres, whose radii are about 0.4 of each atom's shortest bond and so grow with it, are Cr ±2.29 μB.", "This is the lowest state found from six collinear starts. On the structure relaxed from parallel spins, rougher runs with fewer k-points give the states these energies in meV per Cr, by the share of Cr–Cr pairs that are opposed: this order (2/3 at 2.95 Å and 1/3 at 5.10 Å), −70; 2/3 at 2.95 Å and 2/3 at 5.10 Å, −66; half at 2.95 Å and half at 5.10 Å, −51; 1/3 at 2.95 Å and 2/3 at 5.10 Å, −37; parallel, 0. With each relaxed and with the full k-points, this state lies 83 meV per Cr below parallel spins. The list leaves out the state without moments, which lies at +1191.", "This order strains the crystal by up to 0.8% and shifts atoms by up to 0.02 Å, which is averaged out in the structure above.", "Band gap (PBEsol): 1.65 eV, direct. That is in the zone of the magnetic cell, which is twice as large as the crystal's primitive cell and folds its bands."]}, "run_times": {"this_calculation": ["The learned potential PET-OMat, first guess at the structure, which DFT may not use (14 atoms): 10 s on 4 vCPUs (Intel Xeon).", "VASP, PBEsol single point, 7 runs (14 atoms): from 11 s (4×4×4 k-mesh, light settings) to 68 s (4×4×4 k-mesh, spin-polarised, light settings) on 16 vCPUs, summing to 5.0 min.", "VASP, PBEsol single point, 4 runs (28 atoms, spin-polarised): from 2.5 min (32 k-points, light settings) to 3.6 min (72 k-points) on 32 vCPUs (AMD EPYC), summing to 12 min.", "The learned potential PET-OMat, finite-difference Hessian to precondition DFT's relaxation, 3 runs: from 7 s (14 atoms) to 10 s (28 atoms) on 4 vCPUs (Intel Xeon), summing to 26 s.", "VASP, PBEsol relaxation (14 atoms, 4×4×4 k-mesh, spin-polarised, 4 steps): 2.5 min on 16 vCPUs (AMD EPYC).", "VASP, PBEsol relaxation, 2 runs (28 atoms, 3×3×3 k-mesh, spin-polarised, 4 steps): 4.9 to 5.0 min each on 32 vCPUs (AMD EPYC).", "VASP, PBEsol single point with band energies (28 atoms, 72 k-points, bands at 106 k-points, spin-polarised): 23 min on 32 vCPUs (AMD EPYC).", "Together these used 26 vCPU-hours."]}}